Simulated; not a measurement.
{"formula": "VW3Mo2", "space_group": "Cmmm", "property": "Bader charges", "method": {"name": "r²SCAN, with Bader's analysis of the density", "program": "our DFT code", "known_error": "In our tests on over 100 crystals, our DFT code's and VASP's mean charges of an element differed by 0.01 e in the median, and by about 0.3 e at most, in perchlorates, where our DFT code's match a calculation with all the electrons."}, "notes": ["Sites are numbered by element in the order of the structure's list, and are given only where an element's atoms differ by 0.05 e or more.", "A Bader charge is not an oxidation state: in a salt it's usually smaller, and in an alloy it also counts how the atoms share the space.", "Our own script averages the atoms' charges, and gives any maximum of the density on a bond between two like atoms of a non-metal or metalloid to those atoms.", "Electrons between the atoms, as in an electride, count as an atom's unless the density has a maximum there.", "The values leave out spin–orbit coupling."], "structure": {"cell": {"a": 4.442, "b": 9.402, "c": 8.84}, "sites": [["V", "4i", 0, 0.1659, 0], ["W", "4k", 0, 0, 0.2473], ["W", "8n", 0, 0.3325, 0.2459], ["Mo", "2b", 0.5, 0, 0], ["Mo", "2c", 0.5, 0, 0.5], ["Mo", "4j", 0, 0.1665, 0.5]], "relaxed_in": "r²SCAN", "starting_structure": "a calculated one from the Alexandria database"}, "values": {"mean_charges_e": {"V": 0.77, "W": -0.27, "Mo": 0.02}, "charges_of_unlike_sites_e": {"Mo1": -0.21, "Mo2": 0.1, "Mo3": 0.09}, "mean_basin_volumes_Å3": {"V": 10.7, "W": 17.0, "Mo": 15.3}}, "ground_state": {"method": "r²SCAN", "program": "our DFT code", "energy_above_hull_meV_per_atom": 19, "magnetic_order": "none"}, "run_times": {"this_property": ["Our DFT code, r²SCAN single point with Bader charges (12 atoms, 540 k-points): 24 s on 16 vCPUs (AMD EPYC)."]}}